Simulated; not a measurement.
{"formula": "SrHfGe2O7", "space_group": "C2", "property": "band gap under pressure", "method": {"name": "r²SCAN, from cells of slightly less and more volume with the shape and atoms relaxed, at 0 K", "program": "dft", "known_error": "In our tests of r²SCAN on nine mostly stiff crystals without moments, the gap's dE/d ln V was on average 1.0 eV from the measured one and its dE/dP 7 meV per GPa, though a soft crystal's error per GPa can be many times that."}, "notes": ["The slopes leave out spin–orbit coupling, which can change them.", "The remaining notes are on the crystal's structure and ground state.", "The gap in r²SCAN is typically 20 to 30% too narrow, by our tests."], "caution": "Some of these results are doubtful; see the notes after them.", "structure": {"cell": {"a": 7.2, "b": 8.835, "c": 4.846, "beta": 100.15}, "sites": [["Sr", "2a", 0, 0, 0], ["Hf", "2a", 0, 0.5949, 0], ["Ge", "4c", 0.2165, 0.2713, 0.4275], ["O", "2b", 0, 0.1935, 0.5], ["O", "4c", 0.1224, 0.7771, 0.2628], ["O", "4c", 0.1758, 0.439, 0.235], ["O", "4c", 0.2169, 0.6284, 0.7846]], "relaxed_in": "r²SCAN", "starting_structure": "a calculated one from the Open Quantum Materials Database"}, "values": {"gap_slope_with_pressure_meV_per_GPa": null, "gap_slope_with_log_volume_eV": null, "least_direct_gap_slope_with_log_volume_eV": null, "hydrostatic_bulk_modulus_GPa": 116}, "ground_state": {"method": "r²SCAN", "program": "dft", "energy_above_hull_meV_per_atom": 10, "band_gap_eV": 4.54, "band_gap_with_spin_orbit_eV": 4.54, "magnetic_order": "none"}, "notes_on_the_results": {"notes": ["With 2% less and more volume (steps of 0.02 in ln V), and the shape and atoms relaxed, the pressure changes by +2.29 and −2.33 GPa, which is a bulk modulus of 116 GPa. Each 1% of volume changes a by 0.20%, b by 0.59% and c by 0.27%, and the angles too.", "The r²SCAN gap changes by +73 meV when squeezed and by −88 meV when stretched. Those make no single slope. The squeezed side alone gives a dE/d ln V of −3.65 eV and the stretched side −4.40, and neither counts as a result.", "The least direct gap changes by +73 meV when squeezed and by −88 meV when stretched. Those make no single slope. The squeezed side alone gives a dE/d ln V of −3.65 eV and the stretched side −4.40, and neither counts as a result."]}, "run_times": {"this_property": ["r²SCAN relaxation in a fixed cell, 9 runs (11 atoms, 288 k-points): from 16 s (2 steps) to 39 s (6 steps) on 16 vCPUs (AMD EPYC), summing to 4.0 min.", "r²SCAN single point with band energies, 3 runs (11 atoms): from 16 s (64 k-points, bands at 44 k-points) to 19 s (64 k-points, bands at 66 k-points) on 4 vCPUs (AMD EPYC), summing to 52 s.", "Together these used 67 vCPU-minutes."]}}